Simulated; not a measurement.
{"formula": "CsNiPaTe3", "space_group": "P2_1/m", "property": "relaxed structure and formation energy", "method": {"name": "r²SCAN+rVV10", "program": "dft", "known_error": "On compounds of Pa to Cm in our tests, with or without rVV10, it missed over 50 measured formation enthalpies by 0.07 to 0.08 eV per atom and 147 volumes by 2.2% on average. Its competing phases and elements may have used any of our builds. Put on one zero, their energies agreed within 0.13 meV per atom in nine of ten, but about one magnetic run in fifty ended in another state."}, "notes": ["A learned potential took the relaxation's first steps, and DFT finished it. No distortion of lower symmetry was looked for, except any that an order of spins or orbitals brings, so the crystal may be unstable against one.", "The values with spin–orbit coupling rest on a further run, with no atom moved and the spins started along c. All the others leave it out. With Pa to Cm we haven't tested the coupling's effect on the formation energy against measurement, and it can differ much between functionals and between programs.", "The hull is built from a list of measured and predicted phases of these elements, in the same method. Most of those were relaxed by a learned potential and then loosely by DFT, which in a few left the potential's cell as it was.", "In our tests the cohesive energies of 22 transition metals missed by 0.4 eV per atom on average, and a compound carries its elements' errors in proportion.", "In our tests the cohesive energies of Th to Cm missed by up to 1 eV per atom.", "The states at the Fermi level are averaged over about 0.1 eV.", "A label such as Te1 counts that element's sites, in the structure's order.", "Our list of phases has no other structure of this formula, so none was compared.", "Few compounds of Pa have been made, so a missing competing phase is likelier than usual.", "Protactinium has no stable isotope, so this crystal is radioactive.", "DFT can miss strong correlation in the 5f bands of protactinium, so the real states at the Fermi level may be quite different."], "caution": "Some of these results are doubtful; see the notes after them.", "structure": {"cell": {"a": 10.223, "b": 4.161, "c": 10.674, "beta": 115.02}, "sites": [["Cs", "2e", 0.2362, 0.25, 0.2741], ["Ni", "2e", 0.113, 0.25, 0.6486], ["Pa", "2e", 0.7037, 0.25, 0.1656], ["Te", "2e", 0.1044, 0.25, 0.8809], ["Te", "2e", 0.5258, 0.25, 0.8436], ["Te", "2e", 0.8333, 0.25, 0.4679]], "relaxed_in": "r²SCAN+rVV10", "before_relaxation": {"source": "a calculated one from the Alexandria database", "space_group": "P2_1/m", "cell": {"a": 10.367, "b": 4.217, "c": 10.868, "beta": 115.35}, "sites": [["Cs", "2e", 0.2287, 0.25, 0.2704], ["Ni", "2e", 0.1165, 0.25, 0.6494], ["Pa", "2e", 0.6995, 0.25, 0.1662], ["Te", "2e", 0.1128, 0.25, 0.8806], ["Te", "2e", 0.5275, 0.25, 0.8466], ["Te", "2e", 0.8347, 0.25, 0.4662]]}}, "values": {"formation_energy_eV_per_atom": -0.921, "energy_above_hull_meV_per_atom": 47, "cohesive_energy_eV_per_atom": 4.27, "band_gap_eV": 0.0, "states_at_fermi_level_per_eV_per_atom": 0.34, "unenhanced_sommerfeld_coefficient_mJ_per_K2_per_mol_of_atoms": 0.8, "density_g_per_cm3": 6.5, "volume_Å3_per_atom": 34.29, "magnetic_order": "ferrimagnetic", "kind_of_order_is_decided_in_this_method": false, "net_moment_μB_per_formula_unit": 0.08, "formation_energy_with_spin_orbit_eV_per_atom": -0.933, "band_gap_with_spin_orbit_eV": 0.0, "states_at_fermi_level_with_spin_orbit_per_eV_per_atom": 0.51, "dimensions_of_bonding": 3, "is_polar": false, "nearest_neighbours_Å": {"Ni–Te": 2.52, "Pa–Te": 2.93, "Cs–Te": 3.75}, "neighbours": {"Cs": "7 Te at 3.75 to 3.83 Å", "Ni": "4 Te (1 at 2.52, 2 at 2.60 and 1 at 2.69 Å) and 2 Pa at 2.94 Å [NiTe₄, with angles of 92, 104, 106 and 125°]", "Pa": "6 Te at 2.93 to 3.14 Å and 2 Ni at 2.94 Å [PaTe₆ octahedron, angles 83 to 99°]", "Te1": "1 Ni at 2.52 Å, 2 Pa at 3.04 Å and 3 Cs (2 at 3.78 and 1 at 3.83 Å)", "Te2": "3 Pa (2 at 3.11 and 1 at 3.14 Å) and 2 Cs at 3.80 Å", "Te3": "3 Ni (2 at 2.60 and 1 at 2.69 Å), 1 Pa at 2.93 Å and 2 Cs at 3.75 Å"}, "shortest_distances_of_other_pairs_Å": {"Ni–Ni": 3.68}, "lowest_mixture_of_other_formulas": [{"formula": "CsPa2Te5", "space_group": "I4/mcm", "share_of_atoms": 0.444, "formation_energy_eV_per_atom": -1.154, "structure_is_from": "OQMD"}, {"formula": "Cs2PaTe3", "space_group": "P2_1/c", "share_of_atoms": 0.333, "formation_energy_eV_per_atom": -1.298, "structure_is_by_analogy": true}, {"formula": "Ni3Te2", "space_group": "R32", "share_of_atoms": 0.139, "formation_energy_eV_per_atom": -0.168, "structure_is_by_analogy": true}, {"formula": "Ni", "share_of_atoms": 0.083}], "energy_above_that_mixture_meV_per_atom": 47}, "notes_on_the_results": {"notes": ["Another order lies about as low in the rougher runs, and the net moment is small, so the kind of order isn't decided.", "Through its 4 Te, Ni shares edges with 2 Ni and 2 Pa, and corners with 2 Ni (Ni–Te–Ni 106°) and 1 Pa. Through its 6 Te, Pa shares edges with 2 Ni and 4 Pa, and a corner with 1 Ni. That count leaves out Cs.", "The formation energy is relative to bcc Cs, ferromagnetic fcc Ni, tetragonal Pa and trigonal Te.", "The Ni₃Te₂ in the mixture lies 9 meV per atom below a measured form, which is in space group P2_1/m (COD 1533591).", "DFT often gives a metal weak moments that the real one lacks, so this one's may not be real.", "Spin–orbit coupling's change in the states at the Fermi level is so large that it may come from a sharp peak in the density of states, and is then unreliable.", "Spin–orbit coupling takes its largest spin moment from 0.29 to 0.18 μB."]}, "run_times": {"relaxation_and_ground_state": ["The learned potential PET-OMat, first guess at the structure, which DFT may not use (12 atoms): 12 s on 4 vCPUs (AMD EPYC).", "r²SCAN+rVV10 single point (12 atoms, 24 k-points, spin-polarised): 35 s on 4 vCPUs (Intel Xeon).", "r²SCAN+rVV10 single point, 35 runs: from 16 s (12 atoms, 120 k-points, light settings) to 1.9 min (24 atoms, 60 k-points, spin-polarised, light settings) on 16 vCPUs, summing to 32 min.", "r²SCAN+rVV10 relaxation (12 atoms, 100 k-points, spin-polarised, 6 steps): 95 s on 16 vCPUs (Intel Xeon).", "r²SCAN+rVV10 single point with band energies, 2 runs (12 atoms, 288 k-points, spin-polarised): 78 s (bands at 18 k-points) and 1.8 min (bands at 168 k-points) on 16 vCPUs (Intel Xeon).", "r²SCAN+rVV10 single point with density of states (12 atoms, 63 k-points, 504-point k-mesh for the density of states, spin-polarised): 34 s on 16 vCPUs (Intel Xeon).", "r²SCAN+rVV10+SOC single point with density of states (12 atoms, 63 k-points, 504-point k-mesh for the density of states): 3.5 min on 16 vCPUs (Intel Xeon).", "Together these used 11 vCPU-hours."]}}